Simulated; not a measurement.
{"formula": "Ca2Mn(PO4)2·2H2O", "space_group": "P-1", "property": "band gap and magnetic moments under pressure", "method": {"name": "r²SCAN+U (U = 1.7 eV on Mn), from cells of slightly less and more volume with the shape and atoms relaxed, at 0 K", "program": "dft", "known_error": "In our tests of r²SCAN on nine mostly stiff crystals without moments, the gap's dE/d ln V was on average 1.0 eV from the measured one and its dE/dP 7 meV per GPa, though a soft crystal's error per GPa can be many times that, and those tests say nothing of a magnet's slopes."}, "notes": ["The remaining notes are on the crystal's structure and ground state.", "In our tests on oxides of divalent Mn or Ni, the gap in r²SCAN with a U was mostly too narrow, by up to 1.8 eV.", "r²SCAN+U can choose the wrong magnetic order, or give one to a crystal that really has none."], "structure": {"cell": {"a": 5.506, "b": 5.793, "c": 6.558, "alpha": 90.2, "beta": 102.48, "gamma": 108.78}, "sites": [["Ca", "2i", 0.3354, 0.602, 0.2327], ["Mn", "1a", 0, 0, 0], ["H", "2i", 0.0801, 0.282, 0.6569], ["H", "2i", 0.1901, 0.929, 0.4361], ["P", "2i", 0.3514, 0.7529, 0.7672], ["O", "2i", 0.0684, 0.8426, 0.302], ["O", "2i", 0.1207, 0.6922, 0.8814], ["O", "2i", 0.3033, 0.5434, 0.5997], ["O", "2i", 0.3851, 0.9967, 0.6721], ["O", "2i", 0.3974, 0.2472, 0.0686]], "relaxed_in": "r²SCAN+U (U = 1.7 eV on Mn)", "starting_structure": "a calculated one from the Materials Project"}, "values": {"gap_slope_with_pressure_meV_per_GPa": 20.0, "gap_slope_with_log_volume_eV": -1.68, "least_direct_gap_slope_with_log_volume_eV": -1.59, "log_moment_slope_with_log_volume": 0.01, "hydrostatic_bulk_modulus_GPa": 84.0}, "ground_state": {"method": "r²SCAN+U", "program": "dft", "energy_above_hull_meV_per_atom": 0, "band_gap_eV": 4.74, "magnetic_order": "antiferromagnetic"}, "notes_on_the_results": {"notes": ["With 2% less and more volume (steps of 0.02 in ln V), and the shape and atoms relaxed, in the same magnetic order, the pressure changes by +1.77 and −1.59 GPa, which is a bulk modulus of 84.0 GPa. Each 1% of volume changes a by 0.27%, b by 0.40% and c by 0.36%, and the angles too.", "The r²SCAN+U gap changes by +31 meV when squeezed and by −36 meV when stretched, so dE/d ln V is −1.68 eV and dE/dP is 20.0 meV per GPa.", "The least direct gap changes by +30 meV when squeezed and by −34 meV when stretched, so its dE/d ln V is −1.59 eV and its dE/dP is 18.9 meV per GPa.", "The integral of the spin density's size, which is 0.26 μB per atom, changes by −0.02% when squeezed and by +0.02% when stretched, so d ln m/d ln V is 0.01."]}, "run_times": {"this_property": ["r²SCAN+U relaxation in a fixed cell, 9 runs (38 atoms, 120 k-points, spin-polarised): from 56 s (2 steps) to 1.8 min (6 steps) on 16 vCPUs (AMD EPYC), summing to 13 min.", "r²SCAN+U single point with band energies, 3 runs (38 atoms, 120 k-points, bands at 62 k-points, spin-polarised): 50 to 70 s each on 16 vCPUs (AMD EPYC), summing to 3.1 min.", "Together these used 4.3 vCPU-hours."]}}